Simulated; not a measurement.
{"formula": "Hf2ON2", "space_group": "I4/mmm", "property": "point defect", "of": {"defect": "O vacancy"}, "method": {"name": "r²SCAN supercell at one k-point, searched from several starting structures in PBEsol, corrected for its size, and set against HSE06's band edges", "program": "VASP 6.6.1, with our DFT code for the band edges and the permittivity, and pydefect 0.10.1 for the correction", "known_error": "Seven anion vacancies' levels were 0.6 eV from measured ones on average; formation energies were 0.5 eV off for Schottky and Frenkel pairs, nearly all in halides, and a like calculation of neutral oxygen vacancies was 0.8 eV off."}, "notes": ["Charges from +2 to 0 were calculated, in a supercell of 60 atoms whose images lie 10.9 Å apart. There, at one mean-value k-point, away from Γ, VASP relaxed five defect structures with PBEsol, and then, with r²SCAN, the best at each charge that the defect held. A relaxation stops, often at its first step in the second functional, once it is predicted to gain under 4 meV more in the first or 8 meV in the second, and that gain is counted. One that runs out of steps may have up to 50 meV left. The size correction (after Kumagai and Oba) uses a static permittivity of 6.4 to 15.0 by axis.", "N₂ and O₂ are taken as no richer than at 1000 K and 1 bar, and all else is at 0 K.", "The remaining notes are on the crystal's structure and ground state.", "The gap in r²SCAN is typically 20 to 30% too narrow, by our tests."], "caution": "Some of these results are doubtful; see the notes after them.", "structure": {"cell": {"a": 3.991, "c": 10.852}, "sites": [["Hf", "4e", 0, 0, 0.179], ["O", "2a", 0, 0, 0], ["N", "4d", 0, 0.5, 0.25]], "relaxed_in": "r²SCAN", "starting_structure": "a calculated one from the Open Quantum Materials Database"}, "values": {"host_band_gap_eV": 3.02, "stable_charges": [1, 0], "further_charges_may_be_stable": true, "transition_levels": [{"charges": "+1/0", "above_valence_band_eV": 1.6, "below_conduction_band_eV": 1.43}], "formation_energy_with_fermi_level_at_valence_band_top_eV": {"+2": 1.24, "+1": 0.76, "0": 2.36}, "formation_energy_with_fermi_level_in_mid_gap_eV": 2.27, "growth_for_these_energies": {"favours_the_defect": "most", "chemical_potentials_from_elements_at_0_K_eV": {"O": -4.59}, "in_equilibrium_with": ["the phases into which the crystal would decompose, in its place", "solid Hf₃O₃N₂ from our own calculations", "solid Hf₇N₈ from OQMD"]}, "opposite_growth": {"chemical_potentials_from_elements_at_0_K_eV": {"O": -4.28}, "in_equilibrium_with": ["the phases into which the crystal would decompose, in its place", "N₂ gas at 1000 K and 1 bar", "solid Hf₃O₃N₂ from our own calculations"], "adds_to_formation_energy_eV": 0.31}, "unpaired_electrons": {"+1": 1, "0": 0}, "capture_of_a_carrier": {"charge_before": 0, "captures": "hole", "zero_phonon_line_eV": 1.6, "relaxation_energy_eV": 0.35, "mean_phonon_energy_meV": 65, "huang_rhys_factor": 5.4, "classical_barrier_to_nonradiative_capture_eV": 1.11, "emission_peak_if_radiative_eV": 1.25, "emission_width_at_300_K_eV": 0.39}}, "ground_state": {"method": "r²SCAN", "program": "our DFT code", "energy_above_hull_meV_per_atom": 46, "magnetic_order": "none"}, "notes_on_the_results": {"notes": ["Aligned by the mean electrostatic potential, HSE06's valence-band top lies 0.43 eV below r²SCAN's, and its conduction-band bottom 0.21 eV above r²SCAN's, whose gap is 2.38 eV with the supercell's settings. These values leave out spin–orbit coupling, which hardly changes the ground state's gap. Unless it is said below, a deep level stays put while those edges move, so its depth changes by that edge's shift.", "At a charge of +1, with one unpaired electron and 96% of the atoms' spin on two Hf, its 2 nearest Hf (at first 1.94 Å away) move about 0.05 Å outwards. At a charge of 0, its 2 nearest Hf (at first 1.94 Å away) move about 0.05 Å inwards.", "These energies put the crystal 43 meV per atom above its competing phases of other formulas, so it is taken as level with them, which narrows the chemical potentials' range or fixes them.", "At a charge of 0 the defect can capture a hole from the valence-band top, which frees 1.60 eV. The atoms then move, by 1.8 amu^½ Å in mass-weighted distance, and give 0.35 eV to phonons, so the emission peaks at 1.25 eV. Of that relaxation, 0.22 eV is the correction for the cell's size, mostly for the ions' polarisation beyond it. The motion and its forces are only those within the cell. By the forces that set off that motion, the phonons' mean energy is 65 meV, and so the Huang–Rhys factor is 5.4. That makes the band 0.36 eV wide at half its height in the cold, and 0.39 eV at 300 K. The two states' parabolas cross 1.1 eV up, which is the classical barrier to capture without light. Any error in HSE06's gap passes into these energies. Stiff modes rule the phonons' mean energy, so the Huang–Rhys factor is a lower bound. In our tests in GaN, this method's emission peaks were 0.15 to 0.9 eV too low.", "No run was made at a negative charge, since the search stops where PBEsol shows no level of the defect's own for more electrons, so such a state isn't ruled out.", "HSE06 often makes so wide a gap too narrow, by a few tenths of an eV or, in the widest, by over 2 eV, so levels may lie further from one edge or both than is given, and one just inside the true gap may be missed. The edges' error also passes into the formation energies of charged states, and of those with a shallow or localised carrier.", "The remaining notes are on the crystal's structure and ground state.", "The crystal's relaxation began in space group C2/m with 5 atoms in the primitive cell, and ended within 0.03 Å of the higher symmetry of space group I4/mmm.", "The crystal lies 46 meV per atom above another structure of this formula, one from the Materials Project in space group P1."]}, "run_times": {"this_property": ["Our DFT code, r²SCAN single point, 2 runs (5 atoms): 4 s (128 k-points) and 6 s (512 k-points) on 4 vCPUs (AMD EPYC).", "Our DFT code, HSE06 single point with band energies (5 atoms, 128 k-points, bands at 5 k-points): 42 s on 16 vCPUs (AMD EPYC).", "Our DFT code, r²SCAN single point with band energies (5 atoms, 243 k-points, bands at 4 k-points): 5 s on 4 vCPUs (AMD EPYC).", "Our DFT code, r²SCAN DFPT Γ-point phonons, permittivity and Born charges with their ground state (5 atoms, 192 k-points, 768-point k-mesh for the field's response in a reduced basis, 2,160-point k-mesh for the sum of the electric susceptibility): 2.3 min on 16 vCPUs (AMD EPYC).", "pydefect, finite-size charge corrections, 7 runs: 2 s each on 4 vCPUs, summing to 14 s.", "Its runs, timed or not, include those on the perfect crystal, and any on an element, but not those behind its hull of competing phases."]}}